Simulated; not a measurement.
{"formula": "CaGdNi2Zn", "space_group": "Imm2", "property": "magnetic ground state among collinear orders", "method": {"name": "r²SCAN", "program": "dft", "known_error": "On compounds whose moments are Gd's in our tests, it told rightly whether a magnet has a net moment or is an antiferromagnet in 74 of 88, and gave a net moment to 14 of the 68 antiferromagnets. Its competing phases and elements may have used any of our builds. Put on one zero, their energies agreed within 0.13 meV per atom in nine of ten, but about one magnetic run in fifty ended in another state."}, "notes": ["The moments are spins alone, and a site's is that within a sphere whose radius is about 0.4 of its atom's shortest bond.", "r²SCAN can choose the wrong magnetic order in a metal."], "caution": "Some of these results are doubtful; see the notes after them.", "values": {"magnetic_order": "antiferromagnetic", "kind_of_order_is_decided_in_this_method": true, "net_moment_μB_per_formula_unit": 0.0, "site_moments_μB": {"Gd": [7.13, -7.13], "Ni": [0.08, -0.08, 0.02, -0.02]}, "list_of_orders": [{"order": "the ground state's order (spins opposed in half of the Gd–Gd pairs at 4.13 Å, half at 5.36 Å and 1/4 at 5.40 Å)", "energy_meV_per_magnetic_atom": -6.2}, {"order": "spins opposed in all of the Gd–Gd pairs at 4.13 Å, all at 5.36 Å and half at 5.40 Å", "energy_meV_per_magnetic_atom": -0.4}, {"order": "parallel spins", "energy_meV_per_magnetic_atom": 0}, {"order": "spins opposed in all of the Gd–Gd pairs at 4.13 Å, none at 5.36 Å and half at 5.40 Å", "energy_meV_per_magnetic_atom": 1.8}]}, "structure": {"cell": {"a": 4.114, "b": 5.377, "c": 8.425}, "sites": [["Ca", "2a", 0, 0, 0], ["Gd", "2a", 0, 0, 0.3982], ["Ni", "4d", 0, 0.2623, 0.7026], ["Zn", "2b", 0, 0.5, 0.1972]], "relaxed_in": "r²SCAN", "starting_structure": "a calculated one from the Open Quantum Materials Database"}, "ground_state": {"method": "r²SCAN", "program": "dft", "energy_above_hull_meV_per_atom": 31}, "notes_on_the_results": {"notes": ["By their coarse meshes of k-points, the list's energies can be several meV off.", "Spins are opposed in half of the Gd–Gd pairs at 4.11 Å and in half at 5.38 Å. The spins form (110) layers 3.3 Å apart, two up and two down.", "This is the lowest state found from seven collinear starts. The list's distances and energies, per Gd, are from rougher runs with fewer k-points, on the structure relaxed from parallel spins. With the two compared states relaxed and with the full k-points, this state lies 7.3 meV per Gd below parallel spins. The list leaves out further states, from +5.0 up."]}}